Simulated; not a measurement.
{"material": "amorphous SiO₂/largely crystalline HfO₂ with an oxide layer of 50% Mg and 50% Nb", "family": "dipole layers between amorphous silica and largely crystalline hafnia", "design": {"dopant": "Nb", "codopant": "Mg", "share": 50}, "added_cations_1e14_per_cm2": {"Mg": 3.63, "Nb": 3.63}, "method": "Learned potentials made this structure. NEP89 quenched the two films, and PET-MAD relaxed them, and then, with every mass set to 25 u, melted the middle of the stack at 5000 K, held it at 3200 K for 4.5 ps, cooled it to 1400 K in 9 ps and then to 100 K, and relaxed it. r²SCAN at 500 eV (PAW, Γ point, dipole correction) then relaxed it for up to 12 steps, towards 0.12 eV/Å. Atoms tagged 0 stayed where the potentials put them, and those tagged 2 moved as one body. The undoped stacks' and crystalline oxides' values were calculated beforehand in the DFT code, with the same PAW files. A threshold shift is the vacuum step of a blank, which is the same stack with a layer of HfO₂, less this stack's.", "check_against_measurements": "This method missed its check: for six elements, differences between mean shifts were 0.32 V off, where 0.25 was allowed and predicting no change gives 0.44. That supports a large change's direction, and not its size. The other quantities are unchecked. No measured shift was compared for Nb.", "limits": "There is no silicon channel, gate metal or fixed charge, and the layer was put at the interface by hand. The potentials have no explicit long-range electrostatics. PET-MAD's energies favour large dipoles more than r²SCAN's do, so it probably exaggerates differences between layers. The slab's free faces can set its gap. The melt's height is fixed by an assumed volume for each oxide, which the added thickness mostly repeats.", "note": "This is one small glass. Its step scatters from glass to glass by 0.6 to 1.2 V, depending on the layer, so only the mean of many is a prediction. A state's shares are as the DFT code divides it among the atoms, and another division would give other shares.", "zero_of_the_shifts": "The blank only adds HfO₂ to HfO₂, which should shift nothing, yet its vacuum step lies 0.26 ± 0.05 V from that of the stack with no layer, for an unknown cause. So the zero of these shifts is unsure by about that much, and those from the blank were mostly more negative than the measured ones. This layer's mean shift is negative from the blank and positive from the stack with no layer, so the calculation doesn't show which way it moves a threshold.", "threshold_shift_of_all_cells_V": {"mean": -0.062, "standard_error": 0.082, "cells": 128, "mean_from_the_stack_with_no_layer": 0.203}, "r2SCAN": {"vacuum_step_hafnia_less_silica_eV": -1.697, "slab_gap_eV": 3.265, "highest_filled_state_shares": {"O": 0.94, "Si": 0.03, "Hf": 0.01, "Nb": 0.0, "Mg": 0.02}, "lowest_empty_state_shares": {"O": 0.31, "Si": 0.01, "Hf": 0.04, "Nb": 0.64, "Mg": 0.0}, "threshold_shift_V": -0.302, "largest_force_left_eV_per_angstrom": 0.071, "dopants": {"Mg": {"effective_coordination_number": 3.98, "oxygen_bond_angstrom": 2.016, "share_of_its_oxygens_on_Si": 0.85, "share_of_its_oxygens_on_Hf": 0.15}, "Nb": {"effective_coordination_number": 4.74, "oxygen_bond_angstrom": 1.918, "share_of_its_oxygens_on_Si": 0.18, "share_of_its_oxygens_on_Hf": 0.53}}, "Si_O_Si_bridges": 42, "oxygens_on_one_Si": 12, "O_O_bonds": 0}, "HSE06_on_that_structure": {"vacuum_step_hafnia_less_silica_eV": -1.845, "slab_gap_eV": 4.387}, "structure_from_the_learned_potentials": {"cell_angstrom": [10.5, 10.5, 29.0], "elements": "O O O O Si O O Si O O O Si O O Si O O Si O O O O O O O O O O Si O Si O Si O O Si O Si O O O O Si O Si O O Si O O Si Si Si O O Si O O O O O Si Si O Si Si O Si Si Si O O O O O O O O O O O Hf Hf O Hf Hf O O O O O O O O O O O O O Hf O Hf O Hf O O O Hf O O O O Hf O O O O O Hf O Hf O Hf Hf Hf Hf Hf Hf Hf Hf O O O Hf Hf O O Hf O O O Hf O Hf O O Nb O Mg O O Nb O O O O O Mg O Mg O Nb Nb Mg O O", "tags": "1011110101001111001100110100100110001000100101010101011100000001010010011121111122212121112221212222221212111222111122121121111121221222222211121111111111111111111111", "positions_angstrom": [[1.148, 1.881, 9.921], [8.316, 8.392, 5.472], [5.099, 3.479, 11.533], [0.298, 0.34, 12.548], [9.511, 1.277, 12.549], [8.583, 4.985, 12.812], [6.318, 6.711, 5.294], [4.4, 2.049, 11.844], [1.421, 1.264, 5.548], [7.513, 8.939, 12.283], [6.534, 1.057, 5.972], [5.37, 5.598, 5.985], [3.743, 9.366, 10.189], [4.133, 5.369, 9.852], [7.601, 8.798, 13.913], [10.14, 2.792, 12.263], [9.181, 1.003, 5.614], [1.27, 0.757, 8.844], [6.75, 7.408, 18.788], [6.186, 10.246, 10.397], [0.269, 9.429, 5.748], [5.67, 9.144, 5.78], [3.984, 10.408, 14.954], [3.088, 7.551, 8.619], [2.613, 5.385, 7.588], [6.358, 5.911, 11.188], [7.86, 4.992, 8.15], [8.038, 2.604, 7.33], [5.002, 5.12, 11.281], [3.978, 0.631, 5.748], [2.709, 4.539, 6.204], [9.539, 6.351, 9.914], [2.419, 8.535, 9.697], [3.137, 3.019, 6.502], [5.168, 0.045, 8.046], [8.206, 8.943, 8.372], [1.325, 9.678, 9.366], [0.126, 0.5, 6.131], [1.202, 4.577, 5.612], [2.591, 0.856, 7.918], [2.894, 2.168, 12.49], [9.595, 8.329, 7.794], [6.825, 8.054, 6.055], [4.123, 5.525, 12.622], [2.78, 1.459, 6.417], [4.283, 1.384, 10.348], [8.992, 4.563, 5.81], [0.225, 6.647, 11.028], [10.44, 6.802, 5.82], [5.242, 1.108, 12.914], [10.389, 5.257, 6.293], [5.423, 0.547, 14.451], [3.793, 6.082, 8.429], [8.424, 0.787, 11.436], [9.077, 3.907, 10.243], [7.604, 9.961, 11.021], [3.939, 5.173, 5.316], [8.042, 10.459, 7.807], [7.034, 8.044, 7.684], [0.086, 0.824, 7.743], [4.993, 6.322, 7.386], [9.786, 8.22, 6.178], [7.77, 4.099, 6.8], [8.358, 8.993, 9.962], [9.235, 4.966, 9.019], [4.78, 0.009, 9.648], [6.305, 4.276, 6.142], [5.329, 0.082, 6.423], [9.55, 4.239, 11.787], [7.97, 1.132, 6.695], [10.423, 5.112, 7.927], [1.578, 7.487, 10.693], [4.574, 3.609, 20.038], [9.787, 3.412, 20.017], [5.732, 7.122, 23.652], [9.842, 0.232, 20.057], [4.563, 0.06, 19.976], [6.957, 2.547, 18.407], [9.975, 4.835, 15.235], [1.781, 7.497, 19.429], [8.494, 1.871, 21.89], [1.774, 8.868, 23.278], [4.361, 0.119, 22.179], [4.363, 7.165, 20.06], [9.608, 3.621, 22.179], [8.475, 6.746, 18.246], [5.772, 5.365, 21.696], [9.819, 6.99, 20.014], [9.589, 8.582, 18.069], [7.657, 5.153, 16.993], [8.174, 7.117, 23.705], [2.922, 0.118, 23.703], [3.245, 5.369, 21.891], [4.034, 3.9, 16.021], [0.481, 7.12, 23.65], [2.123, 5.402, 17.636], [5.732, 3.618, 23.654], [0.524, 8.867, 21.694], [2.922, 3.618, 23.706], [1.774, 5.368, 23.278], [8.173, 0.118, 23.703], [7.026, 8.867, 23.28], [9.053, 0.05, 16.422], [1.774, 1.866, 23.279], [10.174, 2.211, 17.763], [0.522, 5.369, 21.692], [1.831, 10.264, 19.397], [0.932, 5.579, 19.504], [8.82, 7.196, 16.196], [3.245, 1.87, 21.89], [8.496, 8.868, 21.89], [8.494, 5.37, 21.888], [8.086, 5.562, 15.017], [6.512, 9.807, 14.525], [8.238, 3.025, 16.151], [5.179, 4.942, 17.956], [8.173, 3.62, 23.706], [5.772, 1.86, 21.697], [3.479, 3.903, 18.091], [0.522, 1.86, 21.694], [6.02, 3.384, 16.463], [3.802, 7.321, 15.125], [7.025, 1.867, 23.281], [0.305, 8.967, 19.638], [3.462, 8.904, 19.319], [5.879, 5.83, 19.577], [0.569, 1.858, 19.55], [4.172, 5.419, 14.572], [4.359, 3.62, 22.183], [5.432, 1.858, 19.522], [2.922, 7.118, 23.704], [5.773, 8.866, 21.696], [1.851, 3.548, 19.393], [9.611, 0.119, 22.177], [7.025, 5.368, 23.281], [3.245, 8.868, 21.889], [0.482, 3.62, 23.648], [4.36, 7.12, 22.18], [5.732, 0.12, 23.652], [0.481, 0.119, 23.65], [0.752, 1.798, 15.058], [8.669, 3.67, 18.22], [4.366, 2.126, 17.877], [9.61, 7.119, 22.177], [1.149, 9.653, 16.455], [0.956, 7.396, 15.698], [0.974, 5.579, 16.012], [7.762, 5.091, 19.428], [0.232, 8.95, 13.006], [5.887, 1.728, 15.418], [2.154, 5.065, 14.746], [9.973, 8.885, 16.214], [6.168, 4.774, 14.893], [3.556, 8.901, 17.393], [9.174, 9.052, 14.338], [10.148, 5.302, 17.976], [9.923, 7.426, 12.17], [7.859, 6.756, 11.974], [0.524, 5.051, 11.539], [1.508, 2.963, 11.373], [1.889, 9.306, 13.973], [2.885, 8.901, 15.547], [9.573, 1.706, 15.728], [1.92, 0.841, 13.702], [7.334, 7.199, 14.006], [8.763, 1.415, 13.975]]}, "structure_after_r2SCAN": {"cell_angstrom": [10.5, 10.5, 29.0], "elements": "O O O O Si O O Si O O O Si O O Si O O Si O O O O O O O O O O Si O Si O Si O O Si O Si O O O O Si O Si O O Si O O Si Si Si O O Si O O O O O Si Si O Si Si O Si Si Si O O O O O O O O O O O Hf Hf O Hf Hf O O O O O O O O O O O O O Hf O Hf O Hf O O O Hf O O O O Hf O O O O O Hf O Hf O Hf Hf Hf Hf Hf Hf Hf Hf O O O Hf Hf O O Hf O O O Hf O Hf O O Nb O Mg O O Nb O O O O O Mg O Mg O Nb Nb Mg O O", "tags": "1011110101001111001100110100100110001000100101010101011100000001010010011121111122212121112221212222221212111222111122121121111121221222222211121111111111111111111111", "positions_angstrom": [[1.157, 1.884, 9.919], [8.316, 8.392, 5.472], [5.225, 3.507, 11.466], [0.388, 0.376, 12.473], [9.596, 1.304, 12.465], [8.634, 5.003, 12.728], [6.318, 6.711, 5.294], [4.501, 2.092, 11.772], [1.421, 1.264, 5.548], [7.541, 8.991, 12.224], [6.534, 1.057, 5.972], [5.37, 5.598, 5.985], [3.771, 9.395, 10.198], [4.15, 5.335, 9.819], [7.672, 8.843, 13.836], [10.231, 2.818, 12.206], [9.181, 1.003, 5.614], [1.27, 0.757, 8.844], [6.834, 7.551, 18.57], [6.235, 10.274, 10.349], [0.269, 9.429, 5.748], [5.67, 9.144, 5.78], [4.05, 10.513, 14.808], [3.117, 7.559, 8.635], [2.613, 5.385, 7.588], [6.436, 5.942, 11.048], [7.86, 4.992, 8.15], [8.038, 2.604, 7.33], [5.092, 5.137, 11.194], [3.978, 0.631, 5.748], [2.709, 4.539, 6.204], [9.533, 6.346, 9.928], [2.454, 8.556, 9.702], [3.137, 3.019, 6.502], [5.168, 0.045, 8.046], [8.206, 8.943, 8.372], [1.344, 9.683, 9.372], [0.126, 0.5, 6.131], [1.202, 4.577, 5.612], [2.591, 0.856, 7.918], [3.005, 2.229, 12.423], [9.595, 8.329, 7.794], [6.825, 8.054, 6.055], [4.222, 5.577, 12.518], [2.78, 1.459, 6.417], [4.338, 1.426, 10.286], [8.992, 4.563, 5.81], [0.259, 6.655, 11.006], [10.44, 6.802, 5.82], [5.37, 1.134, 12.797], [10.389, 5.257, 6.293], [5.517, 0.592, 14.342], [3.793, 6.082, 8.429], [8.51, 0.817, 11.345], [9.115, 3.881, 10.208], [7.654, 10.006, 10.971], [3.939, 5.173, 5.316], [8.042, 10.459, 7.807], [7.034, 8.044, 7.684], [0.086, 0.824, 7.743], [4.993, 6.322, 7.386], [9.786, 8.22, 6.178], [7.77, 4.099, 6.8], [8.393, 8.985, 9.953], [9.235, 4.966, 9.019], [4.812, 0.025, 9.637], [6.305, 4.276, 6.142], [5.329, 0.082, 6.423], [9.612, 4.241, 11.73], [7.97, 1.132, 6.695], [10.423, 5.112, 7.927], [1.608, 7.509, 10.694], [4.664, 3.761, 19.849], [9.851, 3.554, 19.839], [5.808, 7.287, 23.463], [9.92, 0.394, 19.868], [4.633, 0.217, 19.801], [7.057, 2.681, 18.254], [10.088, 4.866, 15.095], [1.863, 7.659, 19.251], [8.57, 2.036, 21.7], [1.85, 9.033, 23.089], [4.436, 0.284, 21.99], [4.45, 7.317, 19.874], [9.684, 3.786, 21.99], [8.567, 6.89, 18.07], [5.848, 5.531, 21.507], [9.903, 7.154, 19.832], [9.664, 8.724, 17.887], [7.753, 5.289, 16.851], [8.249, 7.282, 23.515], [2.998, 0.284, 23.514], [3.321, 5.534, 21.701], [4.097, 3.969, 15.871], [0.557, 7.286, 23.461], [2.216, 5.544, 17.474], [5.808, 3.783, 23.464], [0.6, 9.032, 21.504], [2.998, 3.783, 23.517], [1.849, 5.533, 23.089], [8.249, 0.283, 23.513], [7.102, 9.033, 23.09], [9.22, 0.182, 16.269], [1.85, 2.031, 23.089], [10.27, 2.383, 17.576], [0.598, 5.534, 21.503], [1.91, 10.418, 19.212], [1.024, 5.744, 19.331], [9.004, 7.257, 16.021], [3.321, 2.035, 21.7], [8.572, 9.033, 21.7], [8.569, 5.535, 21.699], [8.184, 5.594, 14.881], [6.584, 9.84, 14.476], [8.295, 3.165, 15.966], [5.255, 5.087, 17.764], [8.249, 3.785, 23.517], [5.848, 2.026, 21.507], [3.567, 4.032, 17.92], [0.598, 2.025, 21.505], [6.087, 3.44, 16.317], [3.923, 7.395, 14.998], [7.101, 2.032, 23.091], [0.38, 9.136, 19.451], [3.541, 9.057, 19.144], [5.961, 5.979, 19.376], [0.652, 2.025, 19.373], [4.266, 5.501, 14.459], [4.435, 3.785, 21.993], [5.532, 1.996, 19.353], [2.998, 7.283, 23.514], [5.849, 9.032, 21.507], [1.929, 3.698, 19.235], [9.686, 0.285, 21.988], [7.101, 5.534, 23.091], [3.321, 9.034, 21.7], [0.558, 3.786, 23.459], [4.436, 7.286, 21.99], [5.808, 0.285, 23.463], [0.557, 0.284, 23.461], [0.854, 1.918, 14.908], [8.744, 3.825, 18.047], [4.484, 2.264, 17.712], [9.686, 7.284, 21.988], [1.274, 9.763, 16.272], [1.08, 7.518, 15.531], [1.052, 5.694, 15.856], [7.844, 5.252, 19.26], [0.363, 8.982, 12.859], [5.974, 1.784, 15.292], [2.237, 5.163, 14.608], [10.088, 8.983, 16.04], [6.245, 4.836, 14.77], [3.676, 9.026, 17.231], [9.254, 9.135, 14.208], [10.246, 5.444, 17.817], [9.969, 7.431, 12.156], [7.916, 6.802, 11.859], [0.581, 5.061, 11.475], [1.598, 3.016, 11.316], [2.031, 9.342, 13.793], [2.984, 8.971, 15.397], [9.682, 1.854, 15.592], [2.03, 0.895, 13.618], [7.416, 7.244, 13.916], [8.829, 1.47, 13.874]]}, "run_times": ["melt and quench of 2 cells with the learned potential PET-MAD, 64 runs (166 atoms): 3,460 to 5,289 s each on 4 vCPUs (AMD EPYC).", "r²SCAN relaxation, 128 runs (166 atoms): 103 to 1,461 s each on 16 vCPUs (AMD EPYC, Intel Xeon).", "HSE06 single point, 4 runs (166 atoms): 423 to 511 s each on 16 vCPUs (AMD EPYC)."]}